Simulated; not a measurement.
{"formula": "LaFeBC", "space_group": "P4/nmm", "property": "magnetic ground state among collinear orders", "method": {"name": "r²SCAN", "program": "dft", "known_error": "On metals of V to Ni other than oxides and halides in our tests, it told rightly whether a magnet has a net moment or is an antiferromagnet in 82 of 96, made strong magnets' net moments 14% too large on average, and gave moments to 13 of 22 that have no magnetic order. Its competing phases and elements may have used any of our builds. Put on one zero, their energies agreed within 0.13 meV per atom in nine of ten, but about one magnetic run in fifty ended in another state."}, "notes": ["The moments are spins alone, and a site's is that within a sphere whose radius is about 0.4 of its atom's shortest bond.", "r²SCAN puts the magnetic metals Cr, Fe and Co too low in energy beside many of their compounds, so one that has been made can seem unstable, most of all where that element is among its competing phases.", "Plain r²SCAN's moments in the antiferromagnetic metals that we tested were about right where the measured ones are large, but 1 to 2 μB too high where those are about 2 μB or less. Plain r²SCAN also gives moments, small or large, to many metals that have no magnetic order."], "caution": "Some of these results are doubtful; see the notes after them.", "structure": {"origin_choice": 2, "cell": {"a": 3.787, "c": 8.133}, "sites": [["La", "2c", 0.25, 0.25, 0.3317], ["Fe", "2a", 0.75, 0.25, 0], ["B", "2c", 0.25, 0.25, 0.8436], ["C", "2c", 0.25, 0.25, 0.6618]], "relaxed_in": "r²SCAN", "starting_structure": "a guess, made by putting other elements into a known structure and scaling its cell"}, "values": {"magnetic_order": "antiferromagnetic", "kind_of_order_is_decided_in_this_method": true, "net_moment_μB_per_formula_unit": 0.0, "site_moments_μB": {"La": [0.04, -0.04], "Fe": [2.68, -2.68], "B": [0.04, -0.04]}, "list_of_orders": [{"order": "the ground state's order (spins opposed in none of the Fe–Fe pairs at 2.68 Å and all at 8.13 Å)", "energy_meV_per_magnetic_atom": -20}, {"order": "spins opposed in none of the Fe–Fe pairs at 2.68 Å and half at 8.13 Å", "energy_meV_per_magnetic_atom": -11.3}, {"order": "parallel spins", "energy_meV_per_magnetic_atom": 0}, {"order": "spins opposed in 1/4 of the Fe–Fe pairs at 2.68 Å and all at 8.13 Å", "energy_meV_per_magnetic_atom": 40}, {"order": "spins opposed in all of the Fe–Fe pairs at 2.68 Å and none at 8.13 Å", "energy_meV_per_magnetic_atom": 181}]}, "ground_state": {"method": "r²SCAN", "program": "dft", "energy_above_hull_meV_per_atom": 180}, "notes_on_the_results": {"notes": ["By their coarse meshes of k-points, the list's energies can be several meV off.", "Spins are parallel out to 8.03 Å, and opposed in all of the Fe–Fe pairs at 8.13 Å and in none at 8.47 Å. The spins form alternating (001) layers, 8.1 Å apart.", "This is the lowest state found from 12 collinear starts. The list's distances and energies, per Fe, are from rougher runs with fewer k-points, on the structure relaxed from parallel spins. With the full k-points, and relaxed only where that promised a gain, this state lies 20 meV per Fe below parallel spins. Relaxing this order promised next to no gain, so its structure is the one to which the parallel start relaxed. The list leaves out further states, from +56 up."]}}